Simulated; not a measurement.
{"formula": "Y2Mg2Co", "space_group": "C2/c", "property": "plasma frequency and Fermi velocity", "method": {"name": "r²SCAN", "program": "The DFT code and BoltzTraP2 26.3.1", "known_error": "In our tests on 28 metals, its plasma frequencies missed the measured ones by 13% in the median and were mostly too high, most of all in the magnets Fe and FeSn, at 1.7 and 2.6 times the measured."}, "notes": ["BoltzTraP2 interpolated the bands from 1880 irreducible k-points. The sums over the Fermi surface are at 300 K, without spin–orbit coupling. The plasma frequency is Drude's, unscreened. All electrons are taken to have one mean free path λ, which isn't calculated. Correlations that make electrons heavier are left out.", "These are the figures of the magnetic order that is given, and can change much with that order.", "The remaining notes are on the crystal's structure and ground state.", "r²SCAN puts the magnetic metals Cr, Fe and Co too low in energy beside many of their compounds, so one that has been made can seem unstable, most of all where that element is among its competing phases.", "r²SCAN can give a metal moments that are too large, or that the real one lacks, and can choose the wrong order."], "values": {"plasma_frequency_eV": 2.19, "rms_fermi_velocity_1e5_m_per_s": 2.58, "resistivity_times_mean_free_path_1e-16_ohm_m2": 28.2, "lowest_plasma_frequency_eV": 1.9, "highest_plasma_frequency_eV": 2.48, "resistivity_times_mean_free_path_along_best_axis_1e-16_ohm_m2": 22.2, "resistivity_times_mean_free_path_along_worst_axis_1e-16_ohm_m2": 33.9}, "structure": {"cell": {"a": 7.901, "b": 12.982, "c": 5.942, "beta": 127.43}, "sites": [["Y", "8f", 0.1827, 0.1621, 0.1635], ["Mg", "8f", 0.1804, 0.4253, 0.2302], ["Co", "4e", 0, 0.0013, 0.25]], "relaxed_in": "r²SCAN", "starting_structure": "a calculated one from the Alexandria database"}, "ground_state": {"method": "r²SCAN", "program": "dft", "energy_above_hull_meV_per_atom": 111, "magnetic_order": "antiferromagnetic"}, "notes_on_the_results": {"notes": ["The plasma frequency is 2.48 eV at 16° from the normal to the bc plane, 2.15 along b and 1.90 at 16° from c, with a root mean square of 2.19. On their own k-mesh, these sums have 0.67 states per eV and atom at the Fermi level.", "The resistivity times λ is 22.2 × 10⁻¹⁶ Ω m² at 13° from the normal to the bc plane, 31.5 along b and 33.9 at 13° from c, with a harmonic mean of 28.2."]}, "run_times": {"this_property": ["r²SCAN single point with band energies, 9 runs (10 atoms, 441 k-points, spin-polarised): from 42 s (bands at 249 k-points) to 2.8 min (bands at 626 k-points) on 16 vCPUs, summing to 15 min.", "BoltzTraP2, band interpolation and Boltzmann transport, 4 runs (10 atoms, 14 bands): from 5 s (97 irreducible k-points) to 21 s (1,880 irreducible k-points) on 4 vCPUs (AMD EPYC), summing to 38 s.", "Together these used 4.1 vCPU-hours."]}}